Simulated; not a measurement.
{"formula": "CaMg2Cu4", "space_group": "I4/mmm", "property": "Bader charges", "method": {"name": "r²SCAN, with Bader's analysis of the density", "program": "our DFT code", "known_error": "In our tests on over 100 crystals, our DFT code's and VASP's mean charges of an element differed by 0.01 e in the median, and by about 0.3 e at most, in perchlorates, where our DFT code's match a calculation with all the electrons."}, "notes": ["A Bader charge is not an oxidation state: in a salt it's usually smaller, and in an alloy it also counts how the atoms share the space.", "Our own script averages the atoms' charges, and gives any maximum of the density on a bond between two like atoms of a non-metal or metalloid to those atoms.", "Electrons between the atoms, as in an electride, count as an atom's unless the density has a maximum there."], "caution": "The crystal's structure or ground state is in some doubt; see the notes after the results.", "values": {"mean_charges_e": {"Ca": 1.38, "Mg": 1.49, "Cu": -1.09}, "mean_basin_volumes_Å3": {"Ca": 13.7, "Mg": 6.5, "Cu": 22.8}}, "structure": {"cell": {"a": 6.599, "c": 5.407}, "sites": [["Ca", "2a", 0, 0, 0], ["Mg", "4d", 0, 0.5, 0.25], ["Cu", "8h", 0.3159, 0.3159, 0]], "relaxed_in": "r²SCAN", "starting_structure": "a calculated one from the Alexandria database"}, "ground_state": {"method": "r²SCAN", "program": "our DFT code", "energy_above_hull_meV_per_atom": 71, "magnetic_order": "none"}, "notes_on_the_results": {"notes": ["The remaining notes are on the crystal's structure and ground state.", "Another structure of this formula, one from Alexandria in space group I4/mcm, lies 20 meV per atom below the crystal."]}, "run_times": {"this_property": ["Our DFT code, r²SCAN single point with Bader charges (7 atoms, 9×9×9 k-mesh): 33 s on 4 vCPUs (Intel Xeon)."]}}